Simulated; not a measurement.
{"formula": "TiTaFeRu", "space_group": "P4mm", "property": "optical response and colour of a metal", "method": {"name": "r²SCAN", "program": "dft", "known_error": "In our tests on 21 metals, its reflectance near 633 nm missed the measured one by 4 percentage points in the median, but by 19 to 28 in copper, TiN and AuAl₂, and in an earlier test by 38 in VN."}, "notes": ["The spectrum is that of independent particles, without local fields or spin–orbit coupling. The free electrons' damping isn't calculated, but taken as 0.1 eV. The transitions between bands are smeared by 0.1 eV, and their lifetimes, which would smooth peaks and dips, are left out.", "A reflectance is a flat surface's at normal incidence, and the colour is that of its mirror reflection in daylight. They and ε are means over polarisations. The film is free-standing and has that mean ε, and the sunlight is AM1.5G. The sphere is far smaller than the wavelength, and a value for a range is a mean over photon energy. The dip is the lowest clear local minimum from 390 to 750 nm, and its place is only rough.", "These are the figures of the magnetic order that is given, and can change much with that order. The plasma energy and colour can be far off if the moments are false.", "The lowest plasmon is taken as the first energy at which ε₁ rises through zero with an ε₂ under 2, or under 5 if that zero is sharp. The strongest peak of energy loss can lie far higher. Over 8 eV ε₁ often grazes zero, so the plasmon can be many eV wide, and another zero could have counted. Its energy hasn't been tested against measurement.", "The remaining notes are on the crystal's structure and ground state.", "r²SCAN puts the magnetic metals Cr, Fe and Co too low in energy beside many of their compounds, so one that has been made can seem unstable, most of all where that element is among its competing phases.", "r²SCAN can give a metal moments that are too large, or that the real one lacks, and can choose the wrong order."], "structure": {"cell": {"a": 3.072, "c": 6.134}, "sites": [["Ti", "1a", 0, 0, 0], ["Ta", "1a", 0, 0, 0.4835], ["Fe", "1b", 0.5, 0.5, 0.2397], ["Ru", "1b", 0.5, 0.5, 0.7462]], "relaxed_in": "r²SCAN", "starting_structure": "a calculated one from the Alexandria database"}, "values": {"unscreened_plasma_energy_of_free_electrons_eV": 4.39, "least_unscreened_plasma_energy_over_polarisations_eV": 4.3, "polarisation_of_plasmon_and_onset": "none, as they are those of the mean ε", "lowest_plasmon_eV": 15.75, "interband_onset_eV": null, "reflectance_percent": {"450 nm": 53, "550 nm": 55, "633 nm": 57, "650 nm": 56}, "permittivity_at_633_nm": {"ε1": 9.7, "ε2": 31}, "dip_in_reflectance": {"wavelength_nm": 460, "reflectance_percent": 53}, "interband_ε2": {"0.5 eV": 45, "0.75 eV": 25, "1 eV": 26, "1.25 eV": 24, "1.5 eV": 27, "2 eV": 30, "3 eV": 24, "5 eV": 16}, "colour_CIELAB": {"L*": 79, "a*": 1, "b*": 2, "C*": 2}, "sunlight_absorbed_by_an_opaque_piece_percent": 44, "daylight_through_a_10_nm_film_percent": 16, "width_of_hyperbolic_range_eV": 0.0, "absorption_of_a_small_sphere_in_water_um2_per_um3": {"400 to 700 nm": 8.9, "700 to 1350 nm": 4.1}, "mean_interband_ε2_from_800_to_2500_nm": 27}, "ground_state": {"method": "r²SCAN", "program": "dft", "energy_above_hull_meV_per_atom": 65, "magnetic_order": "ferromagnetic"}, "notes_on_the_results": {"notes": ["The free electrons' plasma energy is 4.39 eV (4.3 across c and 4.6 along c). The mean ε₁ first rises through zero at 0.85 eV, but with an ε₂ of 29 that is too damped to count as a plasmon. The lowest zero that is sharp, or has little loss, is the plasmon at 15.75 eV.", "Up to 8 eV, the mean ε₂ of the transitions between bands has a local peak of 31 at 1.9 eV. It is already over 1 at 0.3 eV, the lowest energy that is looked at, so no onset is given. A clear window, in which it stays under 1 just above the plasmon, is looked for only where the plasmon lies under 5 eV.", "The absorption of a small sphere of it in water has no strong, clear peak between 0.5 and 5 eV, but rises to 34 μm² per μm³ by 5 eV. The sphere's plasmon needs ε₁ near −3.5 and a small ε₂.", "From 3.46 eV to 3.90 eV, ε₁ is negative for one polarisation and positive for another, and that is the widest of several such stretches. But to count as hyperbolic it has to be larger in size than ε₂ in both, and no such range is 0.05 eV wide. Within that stretch it comes nearest at 3.74 eV, where ε is −0.62 + 21i across c and 0.77 + 23i along c."]}, "run_times": {"this_property": ["r²SCAN single point with independent-particle optics (4 atoms, 3,600 k-points, 1,800-point k-mesh for the optics, 69 bands, k·p interpolation between the k-points, spin-polarised): 1.9 min on 4 vCPUs (AMD EPYC)."]}}